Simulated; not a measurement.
{"material": "amorphous As₃₀Ge₂₄Te₄₆", "nominal_atomic_percent": {"As": 30.0, "Ge": 24.0, "Te": 46.0}, "how_its_cells_were_made": "A learned potential (a NEP) cooled 6 melts of about 100 atoms (starting temperature 1200 K) at 0.7 K/ps, under 0.3 GPa, and another, PET-MAD, annealed them. VASP, in r²SCAN+rVV10 without spin, then relaxed each glass's atoms and volume at 0 K. The melts were cooled under a load, which was chosen to bring six trial glasses near their measured densities. So fast a quench leaves more disorder than a real glass has, and the composition may really crystallise or unmix.", "cell": "Number 1 of 6. One cell's values scatter about the glass's.", "atoms_in_the_cell": {"As": 30, "Ge": 24, "Te": 46}, "structure": {"method": "A learned potential's quench, last relaxed in r²SCAN+rVV10 by our DFT code.", "cubic_cell_side_angstrom": 14.628, "positions_angstrom": {"As": [[14.09, 6.56, 6.0], [12.84, 10.16, 12.59], [0.71, 4.42, 6.15], [11.7, 12.04, 9.98], [4.19, 8.31, 8.82], [3.17, 12.62, 11.46], [3.42, 0.45, 11.33], [1.04, 6.86, 9.43], [9.06, 14.25, 8.77], [9.32, 12.55, 2.23], [10.4, 1.82, 13.75], [6.75, 5.36, 13.77], [2.77, 10.37, 14.51], [9.56, 12.98, 10.91], [12.07, 10.24, 2.28], [9.76, 13.13, 4.66], [2.41, 9.54, 2.19], [7.87, 10.32, 9.58], [13.83, 2.61, 6.9], [9.52, 3.78, 1.59], [13.26, 2.04, 0.97], [12.22, 3.07, 5.12], [3.25, 13.53, 2.16], [2.18, 0.96, 9.21], [11.79, 12.67, 1.68], [13.46, 6.87, 8.35], [4.26, 12.34, 9.2], [11.03, 9.9, 8.92], [3.08, 10.4, 8.11], [9.58, 10.09, 2.65]], "Ge": [[4.87, 2.23, 7.13], [9.1, 8.71, 12.48], [6.65, 8.47, 8.43], [1.43, 11.37, 5.3], [7.11, 2.51, 11.34], [11.89, 5.52, 5.52], [1.74, 4.77, 8.36], [2.39, 8.0, 13.64], [10.31, 3.78, 8.44], [13.39, 9.38, 8.34], [5.37, 5.83, 6.08], [6.98, 1.98, 4.03], [0.73, 12.53, 11.25], [2.03, 1.95, 0.28], [5.82, 11.08, 10.67], [5.16, 10.7, 0.14], [6.89, 7.39, 12.08], [4.84, 6.81, 0.19], [11.56, 9.6, 14.6], [1.06, 5.11, 2.19], [7.29, 3.45, 0.62], [3.74, 14.55, 4.49], [0.19, 8.66, 12.5], [9.56, 2.38, 10.4]], "Te": [[14.6, 1.55, 13.32], [7.53, 6.37, 9.69], [1.64, 3.2, 10.44], [6.3, 12.25, 12.96], [7.74, 1.28, 13.71], [0.78, 11.58, 2.78], [10.2, 2.09, 6.43], [5.15, 4.03, 12.22], [6.81, 8.75, 0.56], [4.38, 4.77, 8.36], [11.16, 8.17, 10.9], [5.37, 3.11, 2.36], [6.32, 14.37, 5.27], [0.67, 10.04, 10.2], [6.88, 8.14, 5.87], [11.06, 6.95, 3.47], [9.53, 10.57, 5.24], [13.22, 4.64, 1.13], [5.4, 12.04, 2.38], [0.66, 7.73, 1.19], [9.3, 1.52, 2.9], [4.02, 0.31, 14.62], [1.9, 13.76, 6.21], [3.73, 10.11, 5.57], [4.43, 8.91, 11.34], [14.5, 14.4, 9.66], [12.32, 13.6, 4.08], [13.62, 10.83, 6.22], [5.8, 0.58, 10.12], [3.27, 2.48, 4.87], [2.67, 4.48, 0.1], [14.47, 6.12, 11.66], [14.33, 12.17, 13.62], [10.48, 3.98, 12.3], [8.66, 5.68, 3.18], [10.07, 6.12, 7.27], [7.07, 3.67, 6.16], [9.49, 11.02, 13.76], [5.02, 7.42, 2.78], [0.75, 1.53, 2.54], [12.79, 3.45, 9.18], [11.31, 14.55, 12.13], [7.6, 12.24, 7.78], [3.31, 5.94, 4.51], [11.41, 13.64, 7.85], [10.46, 7.24, 14.29]]}}, "density": {"method": "The volume that VASP's r²SCAN+rVV10 gave after the learned potential's quench.", "known_error": "It was about 4% under the measured density in 32 chalcogenide glasses and films.", "g_per_cm3": 5.23}, "thermal_conductivity": {"method": "Calculated by the harmonic theory of Allen and Feldman, in r²SCAN+rVV10 without spin, by our plane-wave PAW DFT code. That relaxed the cell's atoms again at its volume, to 0.003 eV/Å, and found its force constants by perturbation theory, at 300 eV and Γ. They were interpolated to 4×4×4 wavevectors. The long-ranged forces of the Born charges are left out in this cell, and the levels there are smeared by 0.05 eV. A mode's diffusivity sums its couplings to the others by the heat flux, and we gave that sum's delta function a Gaussian's standard deviation of 0.34 meV, which is four spacings of the lower half of the modes. The modes have Bose–Einstein statistics, and the structure is frozen at every temperature. Anharmonicity, the long free paths of sound waves, any electrons' heat and a film's interfaces are left out.", "known_error": "It usually reads low, and it failed its check on changes. For about 35 chalcogenide glasses and films at room temperature, it gave a median of about 0.75 of the measured value, and 0.6 to 1.15 for eight in ten. Most bulk selenides read about 0.7, as did Ge₂Sb₂Te₅, the best-measured film, while one laboratory's films and two Te-rich glasses mostly read high. It followed the changes among bulk Ge–Ga–Se glasses, but among like tellurides it did worse than assuming none. Other temperatures are unchecked, and many such glasses soften or crystallise below 600 K.", "at_300_k_w_per_m_k": 0.131, "along_x_y_and_z_at_300_k_w_per_m_k": [0.126, 0.133, 0.133], "by_temperature_w_per_m_k": {"100 K": 0.121, "150 K": 0.127, "200 K": 0.129, "250 K": 0.13, "300 K": 0.131, "400 K": 0.131, "500 K": 0.132, "600 K": 0.132}, "notes_on_the_results": {"cautions": ["Its response to a field was very uneven, or off by over 10% by the program's estimate, so it was run again without the field."]}}, "run_times": ["r²SCAN+rVV10 relaxation, perturbation theory with a field and Allen–Feldman sums in our DFT code (100 atoms): 1,115 s on 16 vCPUs (AMD EPYC).", "r²SCAN+rVV10 relaxation, perturbation theory and Allen–Feldman sums in our DFT code (100 atoms): 1,011 s on 16 vCPUs (AMD EPYC)."]}